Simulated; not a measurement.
{"formula": "KCN", "space_group": "Pmmn", "property": "the elastic constants, and the bulk, shear and Young's moduli", "method": {"name": "small strains, starting from the crystal as relaxed in SCAN", "program": "VASP 6.6.1", "run_in": "SCAN", "as_run": ["VASP strained the relaxed crystal, in SCAN."], "by_quantity": ["bulk modulus: SCAN, Hill's mean", "elastic constant C₁₁, elastic constant C₁₂, elastic constant C₁₃, elastic constant C₃₃, elastic constant C₄₄, elastic constant C₆₆: SCAN; in the model cell's axes, which needn't be the real crystal's"], "in_general": "The cell is strained slightly along each independent direction, its atoms are relaxed, and the elastic constants are read from the stresses, in the ground state's own method and magnetic order. The moduli are Hill's means for a dense polycrystal at 0 K. They say how a perfect crystal gives at first, and nothing of when it yields or breaks. Our DFT code, VASP or ABINIT gives the forces and stresses, and our own scripts fit the constants to them. Outside our DFT code they also relax the atoms, and they correct VASP's stress for its cutoff.", "caveats": ["At room temperature it is cubic, with its CN ions oriented at random. This is the ordered orthorhombic form that it takes when cold."]}, "notes": ["VASP strained the relaxed crystal, in SCAN."], "caution": "Some of these results are doubtful; see the notes after them.", "values": {"bulk_modulus_in_GPa": 18, "shear_modulus_in_GPa": 7, "Young's_modulus_in_GPa": 18}, "structure": {"origin_choice": 2, "cell": {"a": 4.176, "b": 6.033, "c": 5.275}, "sites": [["K", "2a", 0.25, 0.25, 0.2209], ["C", "2b", 0.25, 0.75, 0.3646], ["N", "2b", 0.25, 0.75, 0.1431]], "relaxed_in": "SCAN", "starting_structure": "a calculated one from the Materials Cloud three-dimensional crystals database, as copied in the data set Massive Atomic Diversity"}, "notes_on_the_results": {"notes": ["Elastic constants in GPa (atoms relaxed under strains of about 1%, x along a and y in the plane of a and b): C₁₁ = 28.3, C₁₂ = 3.4, C₁₃ = 20.9, C₂₂ = 37.6, C₂₃ = 5.5, C₃₃ = 42.9, C₄₄ = 3.5, C₅₅ = 5.4, C₆₆ = 4.6.", "A polycrystal, by Hill's mean: bulk modulus 18.0 GPa, shear modulus 6.8 GPa, Young's modulus 18.1 GPa, Poisson's ratio 0.33. The crystal is so anisotropic that the mean is only a rough guide, since Reuss's and Voigt's bounds put the shear modulus between 5.6 and 8.0 GPa."]}, "run_times": {"this_calculation": ["The learned potential PET-OMat, finite-difference Hessian to precondition DFT's relaxation, 7 runs (6 atoms): 8 to 12 s each on 4 vCPUs (AMD EPYC), summing to 75 s.", "VASP, SCAN relaxation in a fixed cell for the elastic constants, 7 runs (6 atoms, 144 k-points): from 2.5 min (3 steps) to 11 min (11 steps) on 16 vCPUs, summing to 49 min.", "Together these used 13 vCPU-hours."]}}